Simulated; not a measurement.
{"formula": "Sc4MgRh", "space_group": "F-43m", "property": "relaxed structure and formation energy", "method": {"name": "r²SCAN", "program": "dft", "known_error": "On alloys and other crystals with few anions or none in our tests, it missed measured formation enthalpies by 0.05 eV per atom and volumes by 1.5% on average. Its competing phases and elements may have used any of our builds. Put on one zero, their energies agreed within 0.13 meV per atom in nine of ten, but about one magnetic run in fifty ended in another state."}, "notes": ["A learned potential took the relaxation's first steps, and DFT finished it. No distortion of lower symmetry was looked for, except any that an order of spins or orbitals brings, so the crystal may be unstable against one.", "The hull is built from a list of measured and predicted phases of these elements, in the same method. Most of those were relaxed by a learned potential and then loosely by DFT, which in a few left the potential's cell as it was.", "In our tests the cohesive energies of 22 transition metals missed by 0.4 eV per atom on average, and a compound carries its elements' errors in proportion.", "The states at the Fermi level are averaged over about 0.1 eV.", "A label such as Sc1 counts that element's sites, in the structure's order.", "The formation energy is relative to hcp Sc (ferromagnetic in r²SCAN, unlike the real metal; the moments lower that metal by about 40 meV per Sc atom), hcp Mg and fcc Rh.", "Our list of phases has no other structure of this formula, so none was compared."], "caution": "Some of these results are doubtful; see the notes after them.", "values": {"formation_energy_eV_per_atom": -0.37, "energy_above_hull_meV_per_atom": 19, "cohesive_energy_eV_per_atom": 4.25, "band_gap_eV": 0.0, "states_at_fermi_level_per_eV_per_atom": 1.03, "unenhanced_sommerfeld_coefficient_mJ_per_K2_per_mol_of_atoms": 2.43, "density_g_per_cm3": 3.83, "volume_Å3_per_atom": 22.18, "magnetic_order": "ferromagnetic", "kind_of_order_is_decided_in_this_method": false, "net_moment_μB_per_formula_unit": 0.78, "dimensions_of_bonding": 3, "is_polar": false, "nearest_neighbours_Å": {"Sc–Rh": 2.64, "Mg–Mg": 2.96, "Sc–Mg": 3.08}, "neighbours": {"Sc1": "3 Rh at 2.65 Å, 3 Mg at 3.29 Å and 9 Sc (3 at 3.31, 3 at 3.46 and 3 at 3.52 Å)", "Sc2": "2 Mg at 3.08 Å, 2 Rh at 3.30 Å and 10 Sc (2 at 3.31, 4 at 3.37 and 4 at 3.42 Å)", "Sc3": "2 Rh at 2.64 Å (154° apart), 2 Mg at 3.32 Å and 10 Sc (8 at 3.42 and 2 at 3.46 Å)", "Mg": "3 Mg at 2.96 Å and 9 Sc (3 at 3.08, 3 at 3.29 and 3 at 3.32 Å) [icosahedron]", "Rh": "9 Sc (3 at 2.64, 3 at 2.65 and 3 at 3.30 Å)"}, "shortest_distances_of_other_pairs_Å": {"Rh–Rh": 3.95}, "lowest_mixture_of_other_formulas": [{"formula": "Sc11Rh4", "space_group": "Fm-3m", "share_of_atoms": 0.625, "formation_energy_eV_per_atom": -0.601, "structure_is_by_analogy": true}, {"formula": "Sc4Mg3", "space_group": "I4/mmm", "share_of_atoms": 0.292, "formation_energy_eV_per_atom": -0.036, "structure_is_from": "Alexandria"}, {"formula": "ScMg", "space_group": "Pm-3m", "share_of_atoms": 0.083, "formation_energy_eV_per_atom": -0.039, "structure_is_from": "the Materials Project"}], "energy_above_that_mixture_meV_per_atom": 19}, "structure": {"cell": {"a": 12.864}, "sites": [["Sc", "16e", 0.0968, 0.0968, 0.0968], ["Sc", "24f", 0.3145, 0, 0], ["Sc", "24g", 0.5622, 0.25, 0.25], ["Mg", "16e", 0.3313, 0.3313, 0.3313], ["Rh", "16e", 0.8913, 0.8913, 0.8913]], "relaxed_in": "r²SCAN", "before_relaxation": {"source": "a calculated one from the Alexandria database", "space_group": "F-43m", "cell": {"a": 12.859}, "sites": [["Sc", "16e", 0.0987, 0.0987, 0.0987], ["Sc", "24f", 0.3152, 0, 0], ["Sc", "24g", 0.5625, 0.25, 0.25], ["Mg", "16e", 0.3317, 0.3317, 0.3317], ["Rh", "16e", 0.8922, 0.8922, 0.8922]]}}, "notes_on_the_results": {"notes": ["The relaxed crystal is itself among the listed phases, one from Alexandria.", "The magnetic order is undecided, since the lowest states are too close to rank with confidence. DFT often gives a metal weak moments that the real one lacks, so this one's may not be real."]}, "run_times": {"relaxation_and_ground_state": ["The learned potential PET-MAD, first guess at the structure, which DFT may not use (24 atoms): 18 s on 4 vCPUs (AMD EPYC).", "r²SCAN single point, 15 runs: from 27 s (24 atoms, 4×4×4 k-mesh, light settings) to 6.4 min (24 atoms, 4×4×4 k-mesh, spin-polarised, light settings) on 4 vCPUs, summing to 24 min.", "r²SCAN relaxation (24 atoms, 4×4×4 k-mesh, 5 steps): 28 s on 4 vCPUs (AMD EPYC 9R45).", "r²SCAN single point with band energies (24 atoms, 6×6×6 k-mesh, bands at 32 k-points, spin-polarised): 58 s on 16 vCPUs (AMD EPYC).", "Together these used 1.9 vCPU-hours."]}}